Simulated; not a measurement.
{"formula": "Ir2S3", "space_group": "Pbcn", "property": "a calculation that gave no result", "of": {"calculation": "a search for hops in a learned potential", "settings": {"ion": "S", "by": "interstitial"}}, "method": {"name": "a search for hops in a learned potential, for the crystal as relaxed in r²SCAN", "program": "UPET 0.3.1, and the DFT code"}, "structure": {"cell": {"a": 8.502, "b": 6.027, "c": 6.167}, "sites": [["Ir", "8d", 0.1078, 0.2493, 0.0297], ["S", "4c", 0, 0.5452, 0.25], ["S", "8d", 0.1502, 0.1093, 0.391]], "relaxed_in": "r²SCAN", "starting_structure": "a calculated one from the Materials Project"}, "ground_state": {"method": "r²SCAN", "program": "dft", "energy_above_hull_meV_per_atom": 0, "magnetic_order": "none"}, "notes_on_the_results": {"notes": ["No barrier is given for interstitial S, since the learned potential PET-MAD lets the extra S bond to another, as a neutral atom would and an ion wouldn't, so it may have missed the ion's own hops. So DFT had no sound path to calculate. The search ran in the learned potential PET-MAD, in a supercell of 80 atoms that repeats every 12.1 Å, with the crystal's lattice held. The interstitial and its saddles were then relaxed again in a cell of 320 atoms (17.2 Å), whose energies are given. The potential has no notion of charge. The interstitial can rest in several forms. Form A is a pair of S atoms 1.96 Å apart that share one S2 site. Form B, which is 0.06 eV higher, is at (0.18, 0.01, 0.72), with 1 Ir at 2.20 Å and 1 S at 1.97 Å. Form C, which is 0.16 eV higher, is at (0.36, 0.03, 0.18), with 1 Ir at 2.15 Å and 1 S at 1.98 Å. Form D, which is 0.15 eV higher, is at (0.32, 0.29, 0.07), with 1 Ir at 2.11 Å and 1 S at 1.94 Å. Energies are counted from the interstitial's lowest form. The interstitial's lowest hops are one from form A to form B, of 0.96 Å along ⟨012⟩, with its saddle at 0.09 eV; one from form B to form D, of 1.56 Å, at 0.18 eV; one from form A to form D, of 1.04 Å, at 0.37 eV; one from form B to form C, of 1.54 Å, at 0.39 eV; one from form A to form C, in which 2 atoms move, but not in step, by 1.65 and 0.96 Å, at 0.39 eV. Of 16 candidate hops, 9 were followed to a saddle. As the potential relaxes them, without DFT, the hops that it followed to a saddle cross the crystal along c at 0.37 eV. That figure doesn't count as a value. Every barrier, place, length and energy here, but the perfect crystal's, comes from structures that the learned potential relaxed and DFT didn't. In the supercell the potential has 0.38 eV for the saddle that limits its own easiest path, and on the same structures, with no atom moved, a second potential, PET-OMat, has 0.49 eV.", "The remaining notes are on the crystal's structure and ground state.", "At its size, the gap in r²SCAN is typically 20 to 40% too narrow, by our tests, and can be under half the real one."]}, "run_times": {"this_calculation": ["The learned potential PET-MAD, relaxations and nudged elastic bands for an interstitial's hops, then single points of the smaller cell in PET-OMat (81 atoms, at least 9 paths, minima and saddles relaxed again with 321 atoms): 21 min on 16 vCPUs (AMD EPYC)."]}}